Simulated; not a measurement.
{"series": "Binding of C₂H₃O₂⁻, to give Pb(II) with n × acetate, at a net charge of +2 − n", "what_changes": "the number of ligands, n", "about": "These values are gathered from the members' own records, and the series may have further members that aren't given here. A pair of members is compared in the methods that have both. The methods disagree on it if two put it in opposite orders, each by more than any stated margin, and it's otherwise too close to tell if one is within that margin. Signs are counted likewise. A percentage is null where the mean size is within the margin. Agreement between methods doesn't show that they're right.", "quantities": [{"quantity": "log₁₀ K of binding, with 12 outer waters", "methods_and_checks": ["Single points in def2-TZVPD and SMD water, with any CCSD(T) in a local approximation (DLPNO) and near its basis limit, on B3LYP-D4's structures and vibrations of the lowest forms that a learned potential proposed, at 25 °C. Any CCSD(T) has ωB97M-V's outer waters. All methods share their arrangements, which scatter by about 6 kJ/mol a solute, so small differences between members may be chance. Against 553 binding constants that were measured, or follow from measured constants, ωB97M-V's values with 12 outer waters were 2.5 powers of ten off on average (50% of their mean size), with a mean error of +1.8. The other methods' average misses were: PBE0-D3(BJ) 3.3, r²SCAN-D4 2.9, CCSD(T) 2.5 (on 131). Between like-charged cases that differ only in the ion or the ligand, the 2741 changes were off by 67% of their measured mean size, and 92% of the 1754 of a power of ten or more had the right sign. Within one oxidation state, the 2708 changes were off by 67% of their measured mean size, and 92% of the 1736 of a power of ten or more had the right sign. The check of ωB97M-V, whose marks were 2 powers of ten, 50% and 85%, was missed."], "members": [{"member": "n = 1", "note": "[Pb(H₂O)₆]²⁺ + C₂H₃O₂⁻ ⇌ [Pb(C₂H₃O₂)(H₂O)₃]⁺ + 3 H₂O.", "ωB97M-V": 2.5, "PBE0-D3(BJ)": 3.2, "r²SCAN-D4": 2.6}, {"member": "n = 2", "note": "[Pb(C₂H₃O₂)(H₂O)₃]⁺ + C₂H₃O₂⁻ ⇌ [Pb(C₂H₃O₂)₂(H₂O)] + 2 H₂O.", "ωB97M-V": 2.3, "PBE0-D3(BJ)": 2.3, "r²SCAN-D4": 1.8, "CCSD(T)": 3.5}], "agreement": {"margin": 0.5, "all methods": {"on_each_member's_sign": {"agree": 2, "disagree": 0}, "on_each_pair's_order": {"agree": 0, "disagree": 0, "too_close_to_tell": 1}}, "PBE0-D3(BJ) against ωB97M-V": {"on_each_member's_sign": {"agree": 2, "disagree": 0}, "on_each_pair's_order": {"agree": 0, "disagree": 0, "too_close_to_tell": 1}, "mean_difference": 0.35, "mean_absolute_difference_as_percent_of_the_mean_size": 14.6, "mean_absolute_difference_in_changes_between_members_as_percent_of_their_mean_size": null}, "r²SCAN-D4 against ωB97M-V": {"on_each_member's_sign": {"agree": 2, "disagree": 0}, "on_each_pair's_order": {"agree": 0, "disagree": 0, "too_close_to_tell": 1}, "mean_difference": -0.2, "mean_absolute_difference_as_percent_of_the_mean_size": 12.5, "mean_absolute_difference_in_changes_between_members_as_percent_of_their_mean_size": null}}}, {"quantity": "log₁₀ K of binding, with no outer waters", "methods_and_checks": ["Single points in def2-TZVPD and SMD water, with any CCSD(T) in a local approximation (DLPNO) and near its basis limit, on B3LYP-D4's structures and vibrations of the lowest forms that a learned potential proposed, at 25 °C. Each species' form was chosen by ωB97M-V, allowing for outer waters, and so needn't be its lowest without them, or in another method. Against 553 binding constants that were measured, or follow from measured constants, ωB97M-V's values with no outer waters were 9.3 powers of ten off on average (185% of their mean size), with a mean error of +9.3. The other methods' average misses were: PBE0-D3(BJ) 10.0, r²SCAN-D4 10.1, LC-ωPBE-D3(BJ) 10.4, CCSD(T) 9.1 (on 188). Between like-charged cases that differ only in the ion or the ligand, the 2741 changes were off by 121% of their measured mean size, and 93% of the 1754 of a power of ten or more had the right sign. Within one oxidation state, the 2708 changes were off by 120% of their measured mean size, and 93% of the 1736 of a power of ten or more had the right sign. The check of ωB97M-V, whose marks were 2 powers of ten, 50% and 85%, was missed."], "members": [{"member": "n = 1", "note": "[Pb(H₂O)₆]²⁺ + C₂H₃O₂⁻ ⇌ [Pb(C₂H₃O₂)(H₂O)₃]⁺ + 3 H₂O.", "ωB97M-V": 9.8, "PBE0-D3(BJ)": 9.9, "r²SCAN-D4": 9.8, "LC-ωPBE-D3(BJ)": 10.5, "CCSD(T)": 11.5}, {"member": "n = 2", "note": "[Pb(C₂H₃O₂)(H₂O)₃]⁺ + C₂H₃O₂⁻ ⇌ [Pb(C₂H₃O₂)₂(H₂O)] + 2 H₂O.", "ωB97M-V": 7.1, "PBE0-D3(BJ)": 7.0, "r²SCAN-D4": 7.6, "LC-ωPBE-D3(BJ)": 7.3, "CCSD(T)": 8.3}], "agreement": {"margin": 0.5, "all methods": {"on_each_member's_sign": {"agree": 2, "disagree": 0}, "on_each_pair's_order": {"agree": 1, "disagree": 0}}, "PBE0-D3(BJ) against ωB97M-V": {"on_each_member's_sign": {"agree": 2, "disagree": 0}, "on_each_pair's_order": {"agree": 1, "disagree": 0}, "mean_difference": 0.0, "mean_absolute_difference_as_percent_of_the_mean_size": 1.2, "mean_absolute_difference_in_changes_between_members_as_percent_of_their_mean_size": 7.4}, "r²SCAN-D4 against ωB97M-V": {"on_each_member's_sign": {"agree": 2, "disagree": 0}, "on_each_pair's_order": {"agree": 1, "disagree": 0}, "mean_difference": 0.25, "mean_absolute_difference_as_percent_of_the_mean_size": 3.0, "mean_absolute_difference_in_changes_between_members_as_percent_of_their_mean_size": 18.5}, "LC-ωPBE-D3(BJ) against ωB97M-V": {"on_each_member's_sign": {"agree": 2, "disagree": 0}, "on_each_pair's_order": {"agree": 1, "disagree": 0}, "mean_difference": 0.45, "mean_absolute_difference_as_percent_of_the_mean_size": 5.3, "mean_absolute_difference_in_changes_between_members_as_percent_of_their_mean_size": 18.5}, "CCSD(T) against ωB97M-V": {"on_each_member's_sign": {"agree": 2, "disagree": 0}, "on_each_pair's_order": {"agree": 1, "disagree": 0}, "mean_difference": 1.45, "mean_absolute_difference_as_percent_of_the_mean_size": 17.2, "mean_absolute_difference_in_changes_between_members_as_percent_of_their_mean_size": 18.5}}}, {"quantity": "the product's shortest bond from the centre to that ligand, in Å", "methods_and_checks": ["B3LYP-D4 in C-PCM water, with no outer waters. Each species' form was chosen by ωB97M-V, allowing for outer waters, and so needn't be its lowest without them, or in another method."], "members": [{"member": "n = 1", "note": "In [Pb(C₂H₃O₂)(H₂O)₃]⁺.", "B3LYP-D4": 2.439}, {"member": "n = 2", "note": "In [Pb(C₂H₃O₂)₂(H₂O)].", "B3LYP-D4": 2.4}]}]}